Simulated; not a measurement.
{"formula": "ThTiSi3", "space_group": "P6_3/mmc", "property": "plasma frequency and Fermi velocity", "method": {"name": "r²SCAN", "program": "The DFT code and BoltzTraP2 26.3.1", "known_error": "In our tests on 28 metals, its plasma frequencies missed the measured ones by 13% in the median and were mostly too high, most of all in the magnets Fe and FeSn, at 1.7 and 2.6 times the measured."}, "notes": ["BoltzTraP2 interpolated the bands from 112 irreducible k-points. The sums over the Fermi surface are at 300 K, without spin–orbit coupling. The plasma frequency is Drude's, unscreened. All electrons are taken to have one mean free path λ, which isn't calculated. Correlations that make electrons heavier are left out."], "structure": {"cell": {"a": 6.105, "c": 5.758}, "sites": [["Th", "2c", "1/3", "2/3", 0.25], ["Ti", "2a", 0, 0, 0], ["Si", "6h", 0.7976, 0.5952, 0.25]], "relaxed_in": "r²SCAN", "starting_structure": "a calculated one, made by putting other elements into a structure from the Materials Project or the Crystallography Open Database and relaxing it with the learned potential PET-OMat"}, "values": {"plasma_frequency_eV": 3.3, "rms_fermi_velocity_1e5_m_per_s": 3.84, "resistivity_times_mean_free_path_1e-16_ohm_m2": 19.7, "lowest_plasma_frequency_eV": 2.85, "highest_plasma_frequency_eV": 4.06, "resistivity_times_mean_free_path_along_best_axis_1e-16_ohm_m2": 13.6, "resistivity_times_mean_free_path_along_worst_axis_1e-16_ohm_m2": 25.5}, "ground_state": {"method": "r²SCAN", "program": "dft", "energy_above_hull_meV_per_atom": 0, "magnetic_order": "none"}, "notes_on_the_results": {"notes": ["The plasma frequency is 2.85 eV in the ab plane and 4.06 along c, with a root mean square of 3.30. On their own k-mesh, these sums have 0.53 states per eV and atom at the Fermi level.", "The resistivity times λ is 25.5 × 10⁻¹⁶ Ω m² in the ab plane and 13.6 along c, with a harmonic mean of 19.7."]}, "run_times": {"this_property": ["r²SCAN single point with band energies (10 atoms, 7×7×7 k-mesh, bands at 50 k-points): 14 s on 4 vCPUs (Intel Xeon).", "r²SCAN single point with band energies, 2 runs (10 atoms, 7×7×7 k-mesh): 6 s (bands at 112 k-points) and 19 s (bands at 320 k-points) on 16 vCPUs (Intel Xeon).", "BoltzTraP2, band interpolation and Boltzmann transport, 2 runs (10 atoms, 4 bands): 3 s (50 irreducible k-points) and 3 s (112 irreducible k-points) on 4 vCPUs (AMD EPYC).", "Together these used 8.0 vCPU-minutes."]}}